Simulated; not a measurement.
{"formula": "BaAlBi2", "space_group": "P4/nmm", "property": "plasma frequency and Fermi velocity", "method": {"name": "r²SCAN+rVV10", "program": "The DFT code and BoltzTraP2 26.3.1", "known_error": "In our tests on 28 metals, its plasma frequencies missed the measured ones by 13% in the median and were mostly too high, most of all in the magnets Fe and FeSn, at 1.7 and 2.6 times the measured."}, "notes": ["BoltzTraP2 interpolated the bands from 3402 irreducible k-points. The sums over the Fermi surface are at 300 K, without spin–orbit coupling. The plasma frequency is Drude's, unscreened. All electrons are taken to have one mean free path λ, which isn't calculated. Correlations that make electrons heavier are left out."], "values": {"plasma_frequency_eV": 4.05, "rms_fermi_velocity_1e5_m_per_s": 7.04, "resistivity_times_mean_free_path_1e-16_ohm_m2": 24.3, "lowest_plasma_frequency_eV": 1.8, "highest_plasma_frequency_eV": 4.79, "resistivity_times_mean_free_path_along_best_axis_1e-16_ohm_m2": 18.4, "resistivity_times_mean_free_path_along_worst_axis_1e-16_ohm_m2": 66.4}, "structure": {"origin_choice": 2, "cell": {"a": 5.067, "c": 10.813}, "sites": [["Ba", "2c", 0.25, 0.25, 0.3], ["Al", "2c", 0.25, 0.25, 0.8643], ["Bi", "2a", 0.75, 0.25, 0], ["Bi", "2c", 0.25, 0.25, 0.6234]], "relaxed_in": "r²SCAN+rVV10", "starting_structure": "a calculated one from the Alexandria database"}, "ground_state": {"method": "r²SCAN+rVV10", "program": "dft", "energy_above_hull_meV_per_atom": 98, "magnetic_order": "none"}, "notes_on_the_results": {"notes": ["The plasma frequency is 4.79 eV in the ab plane and 1.80 along c, with a root mean square of 4.05. On their own k-mesh, these sums have 0.44 states per eV and atom at the Fermi level.", "The resistivity times λ is 18.4 × 10⁻¹⁶ Ω m² in the ab plane and 66.4 along c, with a harmonic mean of 24.3."]}, "run_times": {"this_property": ["r²SCAN+rVV10 single point with band energies (8 atoms, 192 k-points, bands at 40 k-points): 21 s on 4 vCPUs (Intel Xeon).", "r²SCAN+rVV10 single point with band energies, 11 runs (8 atoms, 192 k-points): from 12 s (bands at 84 k-points) to 69 s (bands at 1,701 k-points) on 16 vCPUs (Intel Xeon), summing to 4.8 min.", "BoltzTraP2, band interpolation and Boltzmann transport, 5 runs (8 atoms, 5 bands): from 5 s (40 irreducible k-points) to 18 s (1,240 irreducible k-points) on 4 vCPUs (AMD EPYC), summing to 45 s.", "BoltzTraP2, band interpolation and Boltzmann transport (8 atoms, 5 bands, 3,402 irreducible k-points): 77 s on 32 vCPUs (AMD EPYC).", "Together these used 2.0 vCPU-hours."]}}